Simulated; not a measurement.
{"material": "amorphous Ga₀.₆Hf₀.₄O₁.₂₄N₀.₃₁ on GaN", "family": "amorphous insulators on GaN and silicon carbide", "design": {"channel": "GaN", "host": "Ga", "guest": "Hf", "share": 0.4, "nitrogen": 0.2}, "what": "one cell of amorphous Ga₀.₆Hf₀.₄O₁.₂₄N₀.₃₁", "formula": "Ga27Hf18N13O57", "method": "Quenched from the melt with the learned potential PET-MAD, which also gave the vibrations, and relaxed with its cell in r²SCAN (our DFT code). The gap with vibrations is from one snapshot, so its difference from the gap at rest is noisy. A gap is at Γ. It passes over one filled level for every 20 anions, and up to as many empty ones that are spread over fewer than ten atoms. The optical permittivity is from r²SCAN in VASP.", "check_against_measurements": {"summary": "Barriers for holes were compared with 18 photoemission values from three groups, mostly of simple oxides on GaN. A change of insulator within one group's values was 0.63 eV off, against 1.03 eV for predicting no change, but among the metal oxides alone it was hardly better than predicting no change. Barriers for electrons failed the same check (1.6 eV off, no better than no change), and oxynitrides, the interface's own dipole and the other properties are unchecked.", "properties": {"barrier for holes": {"bar": "missed, with an error in a change of 0.63 eV, where 0.5 was allowed and predicting no change gives 1.03", "least_change_taken_as_resolved": "0.65 eV"}}, "failed": {"barrier for electrons": "an error in a change of 1.63 eV, against a bar of 0.50 and 1.60 for predicting no change"}}, "known_limit": "Against 12 measured cases on GaN and SiC, ten of this method's conduction edges were within about 0.8 eV, as often high as low. MgO's was about 3 eV too low, and that of an oxide of Al and Ti 1.5 eV too high. So a change in the barrier for electrons between insulators was no better than predicting none.", "caveats": ["By our own rule, a cell is partly crystallised if its cations' strongest Bragg peak is over half a perfect crystal's. Glassy ones have 0.15 to 0.4 of it, and some lie between.", "The hybrid's gaps of these glasses can miss those of real films by about 2 eV either way. Silica's is 9.9 eV against a measured 8.9 (Afanas'ev and Stesmans, 2000), and MgO's barriers on GaN are 2.3 eV for holes and 0.1 for electrons, against a measured 1.2 and 2.8 (Supardan and colleagues, 2019)."], "quench_ps": 14.1, "partly_crystallised": false, "density_g_cm3": 6.94, "optical_permittivity_zz": 4.108, "gap_ev": {"r2scan": 3.214, "hse06": 4.169, "dielectric_dependent_pbe0": 4.847, "dielectric_dependent_pbe0_with_vibrations": 4.636}, "cations": {"Ga": {"anions_around": 4.185, "median_bond_angstrom": 1.9}, "Hf": {"anions_around": 6.444, "median_bond_angstrom": 2.124}}, "largest_force_left_ev_angstrom": 0.036, "structure_from_learned_potential": {"lattice_angstrom": [[11.411, 0.0, 0.0], [0.0, 11.411, 0.0], [0.0, 0.0, 11.411]], "sites_fractional": [["N", 0.6848, 0.0642, 0.726], ["Ga", 0.8154, 0.5363, 0.108], ["N", 0.6664, 0.1577, 0.9775], ["O", 0.5446, 0.3046, 0.7244], ["Ga", 0.9959, 0.5836, 0.5609], ["O", 0.523, 0.9585, 0.9188], ["Hf", 0.0824, 0.0877, 0.4015], ["Hf", 0.1597, 0.4358, 0.7046], ["Hf", 0.194, 0.857, 0.1416], ["O", 0.2734, 0.3657, 0.5901], ["O", 0.8854, 0.8905, 0.6044], ["Ga", 0.564, 0.7314, 0.3971], ["O", 0.8242, 0.3702, 0.3765], ["Hf", 0.3906, 0.8231, 0.9096], ["O", 0.6473, 0.5724, 0.7562], ["Hf", 0.3954, 0.457, 0.4789], ["Ga", 0.2415, 0.4584, 0.9933], ["Ga", 0.7194, 0.3333, 0.4904], ["N", 0.0353, 0.4297, 0.5534], ["Hf", 0.1362, 0.6967, 0.8388], ["N", 0.6921, 0.4304, 0.1145], ["N", 0.375, 0.1807, 0.9242], ["O", 0.6039, 0.4614, 0.4535], ["O", 0.1231, 0.5264, 0.8976], ["O", 0.8344, 0.8181, 0.2653], ["Hf", 0.8261, 0.0559, 0.5911], ["O", 0.1116, 0.6015, 0.6842], ["O", 0.9467, 0.9705, 0.3907], ["Hf", 0.8544, 0.8058, 0.4431], ["O", 0.5977, 0.2466, 0.2889], ["O", 0.2996, 0.4095, 0.8347], ["Hf", 0.3504, 0.5664, 0.2308], ["N", 0.0255, 0.7142, 0.4547], ["O", 0.3088, 0.9461, 0.7888], ["O", 0.4283, 0.1179, 0.6441], ["O", 0.7823, 0.0661, 0.2312], ["O", 0.2268, 0.7102, 0.2416], ["Ga", 0.4526, 0.9301, 0.2068], ["Hf", 0.9341, 0.9535, 0.2115], ["N", 0.1472, 0.3184, 0.0307], ["O", 0.0707, 0.8218, 0.718], ["Ga", 0.6886, 0.7876, 0.1825], ["Ga", 0.2407, 0.1822, 0.0362], ["O", 0.5087, 0.8396, 0.7405], ["Ga", 0.4218, 0.9628, 0.6776], ["Ga", 0.5042, 0.0993, 0.9928], ["Hf", 0.9966, 0.3669, 0.9522], ["O", 0.9185, 0.2195, 0.9934], ["O", 0.4311, 0.2799, 0.4696], ["O", 0.1949, 0.1581, 0.6919], ["O", 0.2134, 0.7746, 0.9781], ["Ga", 0.9025, 0.789, 0.7316], ["O", 0.9571, 0.7178, 0.8764], ["O", 0.2498, 0.727, 0.5269], ["Ga", 0.583, 0.1681, 0.6402], ["Ga", 0.9967, 0.0866, 0.9319], ["O", 0.7731, 0.3346, 0.8572], ["O", 0.1004, 0.0054, 0.2311], ["O", 0.2078, 0.4784, 0.1717], ["O", 0.3639, 0.8864, 0.0768], ["Ga", 0.744, 0.0548, 0.0751], ["Ga", 0.1164, 0.8179, 0.5642], ["O", 0.1626, 0.9564, 0.4963], ["Ga", 0.777, 0.1623, 0.8362], ["Ga", 0.3093, 0.2096, 0.5704], ["N", 0.7477, 0.6759, 0.0717], ["N", 0.1547, 0.058, 0.9645], ["O", 0.7081, 0.8976, 0.062], ["O", 0.4927, 0.083, 0.157], ["Hf", 0.4, 0.7125, 0.6248], ["O", 0.7778, 0.8417, 0.8332], ["Hf", 0.4187, 0.2086, 0.3049], ["O", 0.7292, 0.6808, 0.4195], ["Ga", 0.6854, 0.3185, 0.0007], ["Ga", 0.6385, 0.9218, 0.8079], ["N", 0.9222, 0.0971, 0.7761], ["O", 0.4296, 0.4017, 0.281], ["O", 0.8564, 0.6642, 0.6233], ["O", 0.0431, 0.3274, 0.7805], ["O", 0.2795, 0.2167, 0.1939], ["Ga", 0.6626, 0.4139, 0.7651], ["O", 0.0104, 0.8236, 0.1091], ["Ga", 0.9695, 0.3298, 0.4457], ["Ga", 0.4303, 0.3201, 0.8464], ["O", 0.7504, 0.4177, 0.623], ["Ga", 0.1516, 0.3317, 0.2025], ["N", 0.5765, 0.8511, 0.2824], ["Ga", 0.3212, 0.9716, 0.4322], ["O", 0.3789, 0.5348, 0.047], ["O", 0.8958, 0.9934, 0.0273], ["O", 0.5152, 0.7136, 0.954], ["O", 0.2642, 0.1349, 0.4276], ["Ga", 0.1758, 0.6612, 0.3937], ["O", 0.4042, 0.8877, 0.5391], ["O", 0.2514, 0.5168, 0.3883], ["Hf", 0.6935, 0.59, 0.5885], ["O", 0.5698, 0.7154, 0.561], ["O", 0.5387, 0.5812, 0.197], ["O", 0.3121, 0.7124, 0.7809], ["N", 0.689, 0.1746, 0.5109], ["Hf", 0.5549, 0.5652, 0.0218], ["O", 0.4366, 0.6293, 0.3886], ["N", 0.9704, 0.1701, 0.5306], ["Ga", 0.2501, 0.0874, 0.8312], ["O", 0.419, 0.5429, 0.6234], ["O", 0.952, 0.4787, 0.0754], ["Ga", 0.0294, 0.1908, 0.6867], ["O", 0.0648, 0.2618, 0.3204], ["O", 0.7307, 0.9524, 0.4659], ["O", 0.3082, 0.9238, 0.2819], ["Hf", 0.8586, 0.8032, 0.9947], ["O", 0.4777, 0.0573, 0.383], ["Hf", 0.652, 0.0675, 0.3606], ["Hf", 0.6081, 0.4225, 0.2764], ["O", 0.5526, 0.4043, 0.9264]]}, "structure_after_r2scan": {"lattice_angstrom": [[11.204, 0.013, -0.144], [0.013, 11.692, 0.184], [-0.144, 0.184, 11.309]], "sites_fractional": [["N", 0.6885, 0.0637, 0.7222], ["Ga", 0.8224, 0.5281, 0.1087], ["N", 0.67, 0.1553, 0.9721], ["O", 0.5473, 0.2978, 0.728], ["Ga", 0.9939, 0.5961, 0.556], ["O", 0.5281, 0.9595, 0.9069], ["Hf", 0.0788, 0.0978, 0.401], ["Hf", 0.1595, 0.4427, 0.6991], ["Hf", 0.2, 0.8661, 0.1271], ["O", 0.2584, 0.3603, 0.5838], ["O", 0.8784, 0.893, 0.6067], ["Ga", 0.5622, 0.7173, 0.3973], ["O", 0.8029, 0.38, 0.3718], ["Hf", 0.4004, 0.8211, 0.9087], ["O", 0.6434, 0.5636, 0.7615], ["Hf", 0.3879, 0.4607, 0.4822], ["Ga", 0.2397, 0.451, 0.9884], ["Ga", 0.7154, 0.3379, 0.5028], ["N", 0.0253, 0.4447, 0.5451], ["Hf", 0.1418, 0.6937, 0.8368], ["N", 0.6942, 0.4258, 0.1148], ["N", 0.3732, 0.1749, 0.9282], ["O", 0.5985, 0.4629, 0.4639], ["O", 0.125, 0.5256, 0.8891], ["O", 0.8355, 0.8272, 0.2663], ["Hf", 0.8258, 0.0584, 0.5866], ["O", 0.115, 0.6072, 0.6781], ["O", 0.944, 0.9804, 0.3965], ["Hf", 0.8473, 0.815, 0.4431], ["O", 0.5865, 0.2504, 0.2829], ["O", 0.2999, 0.4027, 0.8313], ["Hf", 0.3456, 0.5652, 0.2275], ["N", 0.0224, 0.7276, 0.4507], ["O", 0.3072, 0.9428, 0.7882], ["O", 0.4276, 0.1126, 0.6468], ["O", 0.7834, 0.0709, 0.228], ["O", 0.2327, 0.7144, 0.2331], ["Ga", 0.4606, 0.9232, 0.2044], ["Hf", 0.9344, 0.9645, 0.213], ["N", 0.1477, 0.313, 0.0238], ["O", 0.0755, 0.8207, 0.7142], ["Ga", 0.6902, 0.7752, 0.1833], ["Ga", 0.2392, 0.1785, 0.0418], ["O", 0.5125, 0.837, 0.7378], ["Ga", 0.4192, 0.9592, 0.6752], ["Ga", 0.5076, 0.0921, 0.9846], ["Hf", 0.9866, 0.3562, 0.9417], ["O", 0.928, 0.2094, 0.9973], ["O", 0.4328, 0.2845, 0.4882], ["O", 0.1941, 0.1547, 0.7008], ["O", 0.2223, 0.7731, 0.9775], ["Ga", 0.9061, 0.7914, 0.7348], ["O", 0.9667, 0.7249, 0.8847], ["O", 0.2506, 0.7356, 0.5178], ["Ga", 0.5813, 0.1681, 0.6382], ["Ga", 0.9982, 0.0777, 0.9394], ["O", 0.7831, 0.3343, 0.867], ["O", 0.093, 0.0346, 0.2335], ["O", 0.2045, 0.4754, 0.1653], ["O", 0.3717, 0.9003, 0.0656], ["Ga", 0.7175, 0.0378, 0.0814], ["Ga", 0.1172, 0.8246, 0.558], ["O", 0.1649, 0.963, 0.4925], ["Ga", 0.7793, 0.1564, 0.8396], ["Ga", 0.3041, 0.2092, 0.5814], ["N", 0.7651, 0.6709, 0.083], ["N", 0.1602, 0.0459, 0.9788], ["O", 0.7051, 0.8835, 0.0596], ["O", 0.5458, 0.0528, 0.1476], ["Hf", 0.3973, 0.713, 0.6243], ["O", 0.7821, 0.8398, 0.8347], ["Hf", 0.4086, 0.2256, 0.325], ["O", 0.7324, 0.6804, 0.4264], ["Ga", 0.6903, 0.3093, 0.0089], ["Ga", 0.645, 0.9216, 0.8008], ["N", 0.9263, 0.0986, 0.7788], ["O", 0.4252, 0.4061, 0.2937], ["O", 0.8582, 0.6666, 0.6341], ["O", 0.0417, 0.3319, 0.7716], ["O", 0.281, 0.2205, 0.1979], ["Ga", 0.6627, 0.4084, 0.7736], ["O", 0.0188, 0.836, 0.1162], ["Ga", 0.9654, 0.3394, 0.4424], ["Ga", 0.4302, 0.3121, 0.8485], ["O", 0.7564, 0.4164, 0.6335], ["Ga", 0.1426, 0.3332, 0.1941], ["N", 0.5721, 0.8278, 0.2787], ["Ga", 0.322, 0.9775, 0.4242], ["O", 0.379, 0.5268, 0.0432], ["O", 0.8866, 0.9895, 0.0268], ["O", 0.5204, 0.7089, 0.9644], ["O", 0.2634, 0.142, 0.4331], ["Ga", 0.1738, 0.6711, 0.3854], ["O", 0.4068, 0.8909, 0.5345], ["O", 0.2409, 0.5241, 0.3852], ["Hf", 0.6992, 0.5862, 0.5961], ["O", 0.5662, 0.7016, 0.5643], ["O", 0.5424, 0.5707, 0.1977], ["O", 0.3177, 0.7138, 0.7826], ["N", 0.6869, 0.1813, 0.5076], ["Hf", 0.5543, 0.5547, 0.0211], ["O", 0.4328, 0.6211, 0.3874], ["N", 0.9669, 0.1816, 0.53], ["Ga", 0.2521, 0.0771, 0.8398], ["O", 0.3887, 0.5454, 0.6268], ["O", 0.9536, 0.4623, 0.0676], ["Ga", 0.029, 0.1948, 0.6886], ["O", 0.0579, 0.2732, 0.3194], ["O", 0.7248, 0.9648, 0.46], ["O", 0.3085, 0.9314, 0.2714], ["Hf", 0.8649, 0.804, 0.002], ["O", 0.4733, 0.064, 0.3716], ["Hf", 0.6493, 0.0834, 0.3508], ["Hf", 0.6165, 0.4215, 0.2825], ["O", 0.5541, 0.3955, 0.9275]]}, "run_times": ["r²SCAN and HSE06 on the channel's crystal in our DFT code (4 atoms): 11 s on 16 vCPUs (Intel Xeon).", "melt, quench and vibrations of the glass with PET-MAD, 6 runs (115 atoms): 1,397 to 2,280 s each on 4 vCPUs (AMD EPYC, Intel Xeon).", "r²SCAN relaxation of the glass in our DFT code, 6 runs (115 atoms): 350 to 626 s each on 16 vCPUs (Intel Xeon).", "levels of the glass in our DFT code, once with HSE06 and twice with dielectric-dependent PBE0, 6 runs (115 atoms): 727 to 950 s each on 16 vCPUs (Intel Xeon).", "melt and quench of the insulator on the channel with PET-MAD, 10 runs (296 atoms): 914 to 2,823 s each on 16 vCPUs (AMD EPYC, Intel Xeon).", "r²SCAN relaxation of the stack in our DFT code, 10 runs (386 atoms): 538 to 1,418 s each on 16 vCPUs (Intel Xeon)."]}